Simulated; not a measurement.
{"formula": "Y5Mg4Al4", "space_group": "I4/m", "property": "electric field gradients and quadrupole couplings", "method": {"name": "r²SCAN", "program": "dft", "known_error": "In our tests on 74 crystals, 83 quadrupole couplings of various elements lay typically 10% from the measured ones, and within 25% four times in five, though small ones can be far off."}, "notes": ["The gradients are for atoms at rest. Vzz is the tensor's principal value of largest size. A coupling is the size of eQVzz/h, for the isotope's tabulated quadrupole moment Q (Stone, IAEA, INDC(NDS)-0833, 2021). A site's number counts its element's sites in the structure's order."], "caution": "Some of these results are doubtful; see the notes after them.", "structure": {"cell": {"a": 12.022, "c": 4.483}, "sites": [["Y", "2a", 0, 0, 0], ["Y", "8h", 0.3016, 0.3737, 0], ["Mg", "8h", 0.1071, 0.5838, 0], ["Al", "8h", 0.0639, 0.2498, 0]], "relaxed_in": "r²SCAN", "starting_structure": "a calculated one from the Alexandria database"}, "values": {"sites": {"Y1": {"Vzz_1e21_V_per_m2": 2.0, "asymmetry": 0.0}, "Y2": {"Vzz_1e21_V_per_m2": -0.98, "asymmetry": 0.26}, "Mg": {"Vzz_1e21_V_per_m2": 1.06, "asymmetry": 0.36, "isotope": "25Mg", "quadrupole_coupling_size_MHz": 5.12, "highest_NQR_line_MHz": 1.5}, "Al": {"Vzz_1e21_V_per_m2": 1.12, "asymmetry": 0.56, "Vzz_axis": "at right angles to c", "isotope": "27Al", "quadrupole_coupling_size_MHz": 3.97, "highest_NQR_line_MHz": 1.13}}}, "ground_state": {"method": "r²SCAN", "program": "dft", "energy_above_hull_meV_per_atom": 62, "magnetic_order": "none"}, "notes_on_the_results": {"notes": ["By Löwdin's projections, Al's p orbital along the axis of Vzz holds 1.02 electrons, and the two across it 1.05 each on average. These counts move charge from anions to cations, so they compare only between sites with like neighbours, and to about 0.03 electron. In our tests an imbalance of under 0.2 electron followed the gradient poorly.", "At Y1, Y2 and Mg, a coarser mesh of k-points may change the gradient by up to a quarter, or by 0.04 × 10²¹ V/m² where it is small."]}, "run_times": {"this_property": ["r²SCAN single point with electric field gradients, 2 runs (13 atoms): 7 s (324 k-points) and 9 s (648 k-points) on 16 vCPUs (AMD EPYC).", "r²SCAN single point (13 atoms, 324 k-points): 10 s on 16 vCPUs (AMD EPYC).", "Together these used 6.9 vCPU-minutes."]}}